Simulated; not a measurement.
{"subject": "Diffusion of one Mg adatom at a B step (with a triangular microfacet) of Au(111)", "series": ["Adatoms at a B step (with a triangular microfacet) of Au(111), in which the adatom changes", "Mg adatoms at a B step (with a triangular microfacet) of metals' close-packed faces, in which the substrate's metal changes"], "substrate": "The cell has Au₉₆ and one adatom, in 11.60 × 13.60 Å at 90°, and is 25.6 Å high. It was cut from the fcc crystal (a = 4.101 Å in r²SCAN+rVV10), with close-packed rows along x, and its lowest 48 atoms are held. The slab is the vicinal (3 3 2) face, whose straight steps have no kinks and lie only five or six rows apart. The clean slab was relaxed in each semilocal method, also from one random shake, which found nothing lower by over 0.02 eV. No other reconstruction was tried, whatever the real face does.", "method": {"r²SCAN+rVV10": "Plane-wave PAW in the DFT code, with a cutoff of 450 eV (the middle of a smooth one), 3 × 3 k-points centred on Γ, Gaussian smearing of 0.15 eV extrapolated to zero, and a dipole correction. Sites and saddles were run without spin, unless a test of each found a lower magnetic state. Each site and saddle is converged to 0.03 eV/Å on DFT's own forces, and each saddle's DFT curvature along its path is negative or nearly zero, unless a doubt says otherwise. Forces had an SCF tolerance of 1e-6 eV an atom, which is looser than the default. Each energy had the default, and the program's search for lower electronic states.", "PBEsol": "Converged in the same way at its own lattice constant (-0.4%), with a cutoff of 420 eV. Its points began at r²SCAN+rVV10's, and it had no search of its own for other sites or paths.", "RPBE": "Converged in the same way at its own lattice constant (+2.4%), with a cutoff of 420 eV. r²SCAN+rVV10's points didn't give its barriers, so it had a search of its own, from those paths.", "search": "The learned potential PET-MAD-S v1.6.0, corrected to this case's 33 r²SCAN+rVV10 points, proposed the structures. From 19 unlike places it found 6 sites and traced 6 paths between sites, and 3 exchanges with one surface atom, of which DFT followed the lowest if it came within about 0.6 eV of the hops. Every energy here is DFT's, but which sites a saddle joins, and the stability of each point in other directions, rest on that corrected potential.", "left_out": "The energies have no zero-point or thermal part, and no spin–orbit coupling. The cell is neutral, and the surface has no defects but those named."}, "known_errors": ["Against 5 measured barriers along steps, r²SCAN+rVV10's median error is 35% (0.27 eV), and against 10 measured Ehrlich–Schwoebel barriers it is 0.15 eV (120% of their mean size), with 0.68 eV the worst. PBEsol's are 39% and 136%, and RPBE's 30% and 98%. Always guessing the median measured value would err by 18% and 0.05 eV (44%), so both miss our marks. It was noticed afterwards that one measured descent probably counts from a trap at the step's brink. Counted so, r²SCAN+rVV10's median error falls to 0.10 eV (85%), which still misses. Real steps have kinks, at which descent can be easier. On flat faces, mostly of metals, r²SCAN+rVV10's barriers have a median error of 26% against 87 measurements, which misses our mark of 20%.", "Against 26 measured adsorption energies of metal atoms, nearly all on metals, r²SCAN+rVV10's median error is 26% (0.53 eV; always guessing the measured median gives 15%), and it binds too strongly in 21. That misses our mark of 10%.", "A harder search from other starts, begun on another potential, was made for 7 random cases of this sort (1 slower one had not ended, and may do worse). It changed none of 27 barriers by over 0.03 eV, and 1 more had a value in only one of the searches. Rearranged structures are only met by chance, and it met one over 0.1 eV below the usual search's lowest in none of those cases.", "In 4 random cases at steps, one more layer with a finer k-mesh and more vacuum changed barriers by a mean of 0.02 eV (4% of their mean size) and at most 0.05 eV, and adsorption energies by a mean of 0.01 eV (1% or less of their mean size) and at most 0.01 eV. It changed one case's Ehrlich–Schwoebel barriers by more, from +0.09 to -0.06 eV by a hop, and from -0.07 to -0.16 by exchange. Wider terraces weren't tried. "], "meanings": "An adsorption energy is from the clean slab and the free atom, and is negative where the atom binds. The terrace's hop runs along the step, between the first and second rows behind the edge's own. A barrier for descending counts from the lowest site at the brink, or from the terrace's if the brink has none. An Ehrlich–Schwoebel barrier is the descent's saddle less that of the terrace's hop. In an exchange the adatom takes the place of an atom of the edge, and pushes it out to the step's foot. Exchange on the terrace and along the foot isn't covered, though on some (100) faces it is the terrace's easier move.", "energies_eV": {"barrier for hopping on the terrace": {"r²SCAN+rVV10": 0.104, "PBEsol": 0.089, "RPBE": 0.099}, "barrier for hopping along the step's foot": {"r²SCAN+rVV10": 0.195, "PBEsol": 0.202, "RPBE": 0.165}, "barrier for descending by a hop": {"r²SCAN+rVV10": 0.304, "PBEsol": 0.32, "RPBE": 0.258}, "Ehrlich–Schwoebel barrier, by a hop": {"PBEsol": 0.238}, "barrier for descending by exchange": {"r²SCAN+rVV10": 0.061, "PBEsol": 0.122, "RPBE": 0.017}, "Ehrlich–Schwoebel barrier, by exchange": {"PBEsol": 0.04}, "adsorption energy at the step's foot": {"r²SCAN+rVV10": -3.07, "PBEsol": -3.005, "RPBE": -2.244}}, "agreement_between_methods": ["The barrier for hopping along the step's foot spans 0.037 eV among these 3 methods, or 20% of their mean size.", "They disagree on the sign of the Ehrlich–Schwoebel barrier, by exchange.", "The adsorption energy at the step's foot spans 0.826 eV among these 3 methods, or 30% of their mean size.", "Of descent by a hop and descent by exchange, descent by exchange is lower in r²SCAN+rVV10, PBEsol and RPBE."], "rates_per_second": {"about": "At 25, 100, 250 and 400 °C, for crossing one copy of that saddle from the site that its barrier counts from, by transition-state theory with no tunnelling or recrossing. Every method takes r²SCAN+rVV10's prefactors, which treat the adatom alone, on a held slab, as a quantum harmonic oscillator. The prefactors haven't been checked against measurements, and an error of 0.1 eV in a barrier changes a rate 49-fold at 25 °C and 5.6-fold at 400 °C.", "hopping on the terrace": {"prefactor": "2.0e12, 2.0e12, 2.0e12, 2.0e12 (from vibrations of 2.0, 5.8 and 8.1 THz at the site, and 5.7 and 8.1 THz across the saddle)", "note": "The barrier is under 3 kT from 100 °C in PBEsol, and from 250 °C in r²SCAN+rVV10 and RPBE. The motion is then no longer by separate hops, and the rate is only a scale.", "r²SCAN+rVV10": "3.5e10, 7.8e10, 2.0e11, 3.3e11", "PBEsol": "6.2e10, 1.2e11, 2.7e11, 4.3e11", "RPBE": "4.2e10, 9.1e10, 2.2e11, 3.6e11", "fastest_over_slowest": "1.8, 1.6, 1.4, 1.3"}, "hopping along the step's foot": {"prefactor": "2.6e12, 2.6e12, 2.6e12, 2.6e12 (from vibrations of 3.3, 5.9 and 7.2 THz at the site, and 6.7 and 8.2 THz across the saddle)", "note": "The barrier is under 3 kT from 400 °C in RPBE. The motion is then no longer by separate hops, and the rate is only a scale.", "r²SCAN+rVV10": "1.3e9, 6.0e9, 3.4e10, 8.9e10", "PBEsol": "9.8e8, 4.8e9, 2.9e10, 7.9e10", "RPBE": "4.1e9, 1.5e10, 6.6e10, 1.5e11", "fastest_over_slowest": "4.2, 3.2, 2.3, 1.9"}, "descending by a hop": {"prefactor": "3.4e12, 3.4e12, 3.4e12, 3.4e12 (from vibrations of 3.9, 4.6 and 8.0 THz at the site, and 5.6 and 7.4 THz across the saddle)", "r²SCAN+rVV10": "2.5e7, 2.7e8, 4.0e9, 1.8e10", "PBEsol": "1.3e7, 1.6e8, 2.8e9, 1.4e10", "RPBE": "1.5e8, 1.1e9, 1.1e10, 4.0e10", "fastest_over_slowest": "11, 6.9, 4, 2.9"}, "descending by exchange": {"prefactor": "2.0e12, 2.0e12, 2.0e12, 2.0e12 (assumed to be that for hopping on the terrace, so these rates may be tenfold off or more)", "note": "The barrier is under 3 kT from 25 °C in r²SCAN+rVV10 and RPBE, and from 250 °C in PBEsol. The motion is then no longer by separate hops, and the rate is only a scale.", "r²SCAN+rVV10": "1.8e11, 3.0e11, 5.1e11, 6.9e11", "PBEsol": "1.7e10, 4.5e10, 1.3e11, 2.4e11", "RPBE": "1.0e12, 1.2e12, 1.4e12, 1.5e12", "fastest_over_slowest": "60, 26, 10, 6.1"}}, "sites_and_saddles_in_r²SCAN+rVV10": {"terrace site": {"nearest_neighbours_A": "2 Au at 2.54, 1 Au at 2.86, 1 Au at 2.91", "distance_beyond_the_edge's_row_A": -4.9, "height_over_the_edge's_row_A": 2.08, "most_displaced_atom_of_the_slab": "Au, by 0.23 Å", "adatom's_Bader_charge_e": 1.37, "adatom's_Hirshfeld_moment_muB": 0.0, "change_in_the_work_function_eV": -0.63, "atoms_around_the_adatom_A": "Mg 0.00 0.00 0.00; Au 1.62 0.40 -1.92; Au -1.62 0.40 -1.92; Au 0.00 -1.94 -2.10; Au 0.00 2.63 -1.25; Au -2.94 -2.02 -2.26; Au 2.94 -2.02 -2.26"}, "saddle on the terrace": {"energy_over_the_terrace_site_eV": 0.104, "nearest_neighbours_A": "2 Au at 2.54, 1 Au at 2.92, 1 Au at 2.99", "distance_beyond_the_edge's_row_A": -3.58, "height_over_the_edge's_row_A": 2.08, "most_displaced_atom_of_the_slab": "Au, by 0.22 Å", "adatom's_Bader_charge_e": 1.35, "adatom's_Hirshfeld_moment_muB": 0.0, "change_in_the_work_function_eV": -0.65, "adatom's_rough_share_of_the_motion_along_the_path": 0.96, "atoms_around_the_adatom_A": "Mg 0.00 0.00 0.00; Au -0.83 -0.99 -2.18; Au 0.83 1.65 -1.74; Au -2.10 1.40 -1.47; Au 2.10 -0.87 -1.95; Au 0.71 -3.30 -2.48; Au -0.74 3.90 -1.40"}, "site at the brink": {"energy_over_the_terrace_site_eV": 0.032, "nearest_neighbours_A": "2 Au at 2.59, 1 Au at 2.61", "distance_beyond_the_edge's_row_A": -1.59, "height_over_the_edge's_row_A": 2.09, "most_displaced_atom_of_the_slab": "Au, by 0.11 Å", "adatom's_Bader_charge_e": 1.31, "adatom's_Hirshfeld_moment_muB": 0.0, "change_in_the_work_function_eV": -0.7, "atoms_around_the_adatom_A": "Mg 0.00 0.00 0.00; Au 1.54 -0.52 -2.01; Au -1.55 -0.52 -2.01; Au 0.00 1.94 -1.75; Au 0.00 -2.84 -2.41; Au 2.90 1.90 -1.75; Au -2.91 1.90 -1.75"}, "saddle of the descent by a hop": {"energy_over_the_terrace_site_eV": 0.336, "nearest_neighbours_A": "2 Au at 2.54", "distance_beyond_the_edge's_row_A": 0.98, "height_over_the_edge's_row_A": 1.74, "most_displaced_atom_of_the_slab": "Au, by 0.15 Å", "adatom's_Bader_charge_e": 1.16, "adatom's_Hirshfeld_moment_muB": 0.0, "change_in_the_work_function_eV": -0.68, "adatom's_rough_share_of_the_motion_along_the_path": 0.98, "atoms_around_the_adatom_A": "Mg 0.00 0.00 0.00; Au 1.59 -0.68 -1.85; Au -1.59 -0.68 -1.85; Au 0.00 -3.03 -2.12; Au 0.00 0.93 -3.65; Au 2.93 -3.11 -2.10; Au -2.93 -3.11 -2.10"}, "saddle of the descent by exchange": {"energy_over_the_terrace_site_eV": 0.093, "nearest_neighbours_A": "1 Au at 2.52, 1 Au at 2.57, 1 Au at 2.67", "distance_beyond_the_edge's_row_A": -1.04, "height_over_the_edge's_row_A": 1.82, "most_displaced_atom_of_the_slab": "Au, by 0.65 Å", "adatom's_Bader_charge_e": 1.41, "adatom's_Hirshfeld_moment_muB": 0.0, "change_in_the_work_function_eV": -0.6, "adatom's_rough_share_of_the_motion_along_the_path": 0.25, "atoms_around_the_adatom_A": "Mg 0.00 0.00 0.00; Au -0.30 1.98 -1.53; Au 1.28 -1.25 -1.85; Au -1.63 -1.12 -1.79; Au 2.43 1.23 -1.50; Au -3.02 1.28 -1.54; Au -0.22 0.40 -4.05; Au -0.23 -3.52 -2.27"}, "site at the step's foot": {"nearest_neighbours_A": "1 Au at 2.63, 1 Au at 2.76, 3 Au at 2.77", "distance_beyond_the_edge's_row_A": 2.49, "height_over_the_edge's_row_A": -0.07, "most_displaced_atom_of_the_slab": "Au, by 0.33 Å", "adatom's_Bader_charge_e": 1.5, "adatom's_Hirshfeld_moment_muB": 0.0, "change_in_the_work_function_eV": -0.28, "atoms_around_the_adatom_A": "Mg 0.00 0.00 0.00; Au 0.00 -0.94 -2.46; Au 1.43 1.60 -1.75; Au -1.43 1.60 -1.75; Au 1.42 -2.36 -0.30; Au -1.42 -2.36 -0.30; Au 2.90 -0.80 -2.17; Au -2.91 -0.80 -2.17"}, "saddle along the step's foot": {"energy_over_the_terrace_site_eV": -0.421, "nearest_neighbours_A": "1 Au at 2.55, 1 Au at 2.56, 2 Au at 2.79", "distance_beyond_the_edge's_row_A": 2.44, "height_over_the_edge's_row_A": -0.05, "most_displaced_atom_of_the_slab": "Au, by 0.22 Å", "adatom's_Bader_charge_e": 1.47, "adatom's_Hirshfeld_moment_muB": 0.0, "change_in_the_work_function_eV": -0.32, "adatom's_rough_share_of_the_motion_along_the_path": 0.84, "atoms_around_the_adatom_A": "Mg 0.00 0.00 0.00; Au 0.00 -2.54 -0.21; Au 0.00 1.73 -1.89; Au -1.46 -0.82 -2.23; Au 1.46 -0.82 -2.23; Au -2.86 -2.42 -0.34; Au 2.86 -2.42 -0.34; Au -2.89 1.64 -1.85; Au 2.89 1.64 -1.85"}}, "clean_surface": {"work_function_eV": {"r²SCAN+rVV10": 5.19, "PBEsol": 5.21, "RPBE": 4.96}}, "free_atom": {"moment_muB": {"r²SCAN+rVV10": 0.0, "PBEsol": 0.0, "RPBE": 0.0}}, "run_times": ["r²SCAN+rVV10 relaxation of a bulk metal in the DFT code (1 atoms): 8 s on 8 vCPUs (AMD EPYC).", "r²SCAN+rVV10 relaxation of a clean slab (96 atoms): 1,033 s on 16 vCPUs (Intel Xeon).", "search for sites and paths on the learned potential PET-MAD-S v1.6.0 (97 atoms): 506 s on 8 vCPUs (Intel Xeon).", "r²SCAN+rVV10 single points that steer the search in the DFT code, 5 runs (97 atoms): 17 to 26 s each on one H100.", "search for sites and paths on the learned potential PET-MAD-S v1.6.0, corrected to the DFT points so far, 8 runs (97 atoms): 320 to 1,042 s each on 8 vCPUs (AMD EPYC, Intel Xeon).", "r²SCAN+rVV10 points that settle a minimum, and its search for lower states, in the DFT code, 4 runs (97 atoms): 47 to 53 s each on one H100.", "r²SCAN+rVV10 points that settle a saddle, and its search for lower states, in the DFT code, 4 runs (97 atoms): 57 to 84 s each on one H100.", "r²SCAN+rVV10 single point of a clean slab, with the search for lower states, in the DFT code (96 atoms): 1,670 s on 16 vCPUs (Intel Xeon).", "r²SCAN+rVV10 states of a free atom in the DFT code (1 atoms): 36 s on 8 vCPUs (AMD EPYC).", "r²SCAN+rVV10 single points for the adatom's vibrations in the DFT code, 6 runs (97 atoms): 27 to 31 s each on one H100.", "PBEsol relaxation of a bulk metal in the DFT code (1 atoms): 7 s on 8 vCPUs (AMD EPYC).", "PBEsol relaxation of a clean slab, 2 runs (96 atoms): 101 to 1,015 s each on 16 vCPUs (Intel Xeon, Intel Xeon 6975P-C).", "PBEsol single point of a clean slab, with the search for lower states, in the DFT code (96 atoms): 1,478 s on 16 vCPUs (Intel Xeon).", "PBEsol states of a free atom in the DFT code (1 atoms): 6 s on 8 vCPUs (AMD EPYC).", "PBEsol points that settle a minimum, and its search for lower states, in the DFT code, 3 runs (97 atoms): 30 to 43 s each on one H100.", "PBEsol points that settle a saddle, and its search for lower states, in the DFT code, 4 runs (97 atoms): 35 to 43 s each on one H100.", "RPBE relaxation of a bulk metal in the DFT code (1 atoms): 7 s on 8 vCPUs (AMD EPYC).", "RPBE relaxation of a clean slab, 2 runs (96 atoms): 78 to 1,030 s each on 16 vCPUs (AMD EPYC, Intel Xeon Platinum 8488C).", "RPBE single point of a clean slab, with the search for lower states, in the DFT code (96 atoms): 596 s on 16 vCPUs (Intel Xeon).", "RPBE states of a free atom in the DFT code (1 atoms): 7 s on 8 vCPUs (AMD EPYC).", "RPBE points that settle a minimum, and its search for lower states, in the DFT code, 6 runs (97 atoms): 31 to 52 s each on one H100.", "RPBE points that settle a saddle, and its search for lower states, in the DFT code, 4 runs (97 atoms): 40 to 73 s each on one H100.", "RPBE single points that steer the search in the DFT code, 6 runs (97 atoms): 10 to 20 s each on one H100."]}